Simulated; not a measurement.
{"formula": "BeO", "space_group": "P6_3mc", "property": "a dopant's or impurity's charge states, levels and formation energy", "of": {"defect": "Hf on Be's site"}, "series": ["Guests on Be's site in BeO (P6_3mc)", "Hf on Be's site in different crystals"], "results": {"r²SCAN": {"method": {"name": "r²SCAN supercell at one k-point, searched from several starting structures in PBEsol, corrected for its size, and set against HSE06's band edges, with the energies of the states that are stable or nearly so from a larger supercell of 224 atoms", "program": "VASP 6.6.1 for the supercells and the alignment of the band edges, and our DFT code for the host's permittivities, gap in HSE06 and competing phases, with our own scripts for the search, the relaxations and the size correction", "known_error": "As it's run here, against 33 measured levels of 4d and 5d metals on a site (21 in Si or Ge), this method was 0.18 eV off on average, or 14% of the gap (35% at worst), and mostly too high, where guessing mid-gap is 26% off. Any that it didn't find in the gap (5) count as at its edge. That passed our mark. The tests of the method as it's run here weren't blind: the calculation, and our rules for which values count, were refined after results on those cases had been seen, though nothing was fitted to them. Formation energies were checked only for 8 interstitial 3d metals in Si, and were 0.43 eV (16%) from measured ones on average, and mostly too low.", "formation_energies": "They are VASP's, all raised by 0.21 eV, which is our DFT code's difference from it on single points at a charge of +2, each with its own elements. That is because VASP's PAW files here are lighter. At a charge of −4 the shifted energy still lies about 0.23 eV above our DFT code's."}, "values": {"host_band_gap_in_HSE06_eV": 9.56, "stable_charges": [2, 1, 0, -1, -3, -4], "further_charges_may_be_stable": true, "transition_levels": [{"charges": "+2/+1", "above_valence_band_eV": 5.84, "below_conduction_band_eV": 3.72}, {"charges": "+1/0", "above_valence_band_eV": 6.93, "below_conduction_band_eV": 2.64}, {"charges": "0/-1", "above_valence_band_eV": 7.95, "below_conduction_band_eV": 1.61}, {"charges": "-1/-3", "above_valence_band_eV": 8.46, "below_conduction_band_eV": 1.11}, {"charges": "-3/-4", "above_valence_band_eV": 8.73, "below_conduction_band_eV": 0.83}], "formation_energy_with_fermi_level_at_valence_band_top_eV": {"+2": -4.76, "+1": 1.08, "0": 8.01, "-1": 15.96, "-2": 24.46, "-3": 32.87, "-4": 41.6}, "formation_energy_with_fermi_level_in_mid_gap_eV": 4.8, "growth_for_these_energies": {"favours_the_defect": "most", "chemical_potentials_from_elements_at_0_K_eV": {"Hf": -0.06, "Be": -0.28}, "in_equilibrium_with": ["solid Hf₆O (structure by analogy)", "solid HfO₂ from the Materials Project"]}, "unpaired_electrons": {"+2": 0, "+1": 1, "0": 2, "-1": 1, "-3": 1, "-4": 0}, "capture_of_a_carrier": {"charge_before": 1, "captures": "hole", "zero_phonon_line_eV": 5.84, "relaxation_energy_eV": 1.13, "mean_phonon_energy_meV": 104, "huang_rhys_factor": 10.8, "classical_barrier_to_nonradiative_capture_eV": 4.94, "emission_peak_if_radiative_eV": 4.72, "emission_width_at_300_K_eV": 0.82}}, "bader_charges": {"method": "Bader's partition of r²SCAN's density in our DFT code, on VASP's structures and spins, in units of e. They are usually much smaller than formal charges.", "doubt": "For this defect, or for many in silicon, our DFT code warned of the partition, or left some electrons in basins without a nucleus. So all these charges may be far off.", "by_the_cell's_charge": {"+2": {"guest": 2.59, "atom_that_it_replaces": 1.76, "nearest_neighbours": [{"element": "O", "count": 4, "mean_charge": -1.55, "in_the_perfect_crystal": -1.76}]}, "+1": {"guest": 2.09, "atom_that_it_replaces": 1.76, "nearest_neighbours": [{"element": "O", "count": 5, "mean_charge": -1.65, "in_the_perfect_crystal": -1.76}]}, "0": {"guest": 1.58, "atom_that_it_replaces": 1.76, "nearest_neighbours": [{"element": "O", "count": 5, "mean_charge": -1.71, "in_the_perfect_crystal": -1.76}]}, "−1": {"guest": 0.89, "atom_that_it_replaces": 1.76, "nearest_neighbours": [{"element": "Be", "count": 1, "mean_charge": 1.64, "in_the_perfect_crystal": 1.76}, {"element": "O", "count": 5, "mean_charge": -1.69, "in_the_perfect_crystal": -1.76}]}, "−3": {"guest": 1.13, "atom_that_it_replaces": 1.76, "nearest_neighbours": [{"element": "Be", "count": 1, "mean_charge": 1.65, "in_the_perfect_crystal": 1.76}, {"element": "O", "count": 4, "mean_charge": -1.65, "in_the_perfect_crystal": -1.76}]}, "−4": {"guest": 1.45, "atom_that_it_replaces": 1.76, "nearest_neighbours": [{"element": "Be", "count": 3, "mean_charge": 1.65, "in_the_perfect_crystal": 1.76}, {"element": "O", "count": 4, "mean_charge": -1.65, "in_the_perfect_crystal": -1.76}]}}}, "second_code": {"method": "Our DFT code repeated the stable states in r²SCAN as single points on VASP's structures and spins, with its own PAW files and its own energies of the elements. It then searched each for a lower electronic state, with the spin free and the atoms held. The structures, the band edges, any change in a larger supercell and any hydrogen-like estimate are taken from the first calculation, so those aren't checked.", "levels_above_valence_band": {"(+2/+1)": {"VASP_eV": 5.84, "dft_eV": 5.76, "difference_as_percent_of_the_gap": -0.9}, "(+1/0)": {"VASP_eV": 6.93, "dft_eV": 6.86, "difference_as_percent_of_the_gap": -0.7}, "(0/−1)": {"VASP_eV": 7.95, "dft_eV": 7.96, "difference_as_percent_of_the_gap": 0.1}, "(−1/−3)": {"VASP_eV": 8.46, "dft_eV": 8.44, "difference_as_percent_of_the_gap": -0.2}, "(−3/−4)": {"VASP_eV": 8.73, "dft_eV": 8.69, "difference_as_percent_of_the_gap": -0.5}}, "formation_energy_from_the_elements_in_mid_gap": {"VASP_eV": 4.8, "dft_eV": 5.02, "difference_as_percent": 4.5}, "search_by_charge": {"+2": "It found no state more than 0.05 eV lower.", "+1": "It found no state more than 0.05 eV lower.", "0": "It found no state more than 0.05 eV lower.", "−1": "It found no state more than 0.05 eV lower.", "−3": "It found no state more than 0.05 eV lower.", "−4": "It found no state more than 0.05 eV lower."}}, "g0w0": {"method": "Our DFT code ran G₀W₀ from r²SCAN, without spin–orbit coupling, on the host's own cell, with a k-mesh of 5×5×3, and on the defect's closed shells, with the supercell's 104 sites and one k-point. A closed shell's quasiparticle gives the level with the atoms held, and our own code corrects that for the cell's size, taking its charge as a point. VASP's energy of the relaxation that follows is added where an electron leaves, and subtracted where one arrives. A level that takes several electrons at once is the mean of its steps. These levels weren't converged in the cell's size or checked against measurements, and a d or f level can depend strongly on the functional from which G₀W₀ starts.", "host's_gap_eV": 11.27, "levels": {"(+2/+1)": {"r²SCAN's_level_as_percent_of_HSE06's_gap": 61, "G₀W₀'s_level_above_its_valence_band_eV": 6.57, "as_percent_of_its_gap": 58, "steps": [{"from_charge": 2, "to_charge": 1, "G₀W₀'s_level_with_the_atoms_held_eV": 7.74, "r²SCAN's_relaxation_energy_eV": 1.2, "change_in_a_larger_supercell_eV": 0.03}]}, "(−1/−3)": {"r²SCAN's_level_as_percent_of_HSE06's_gap": 88, "G₀W₀'s_level_above_its_valence_band_eV": 9.32, "as_percent_of_its_gap": 83, "steps": [{"from_charge": -2, "to_charge": -1, "G₀W₀'s_level_with_the_atoms_held_eV": 7.97, "r²SCAN's_relaxation_energy_eV": 1.38, "change_in_a_larger_supercell_eV": 0.01}, {"from_charge": -2, "to_charge": -3, "G₀W₀'s_level_with_the_atoms_held_eV": 11.68, "r²SCAN's_relaxation_energy_eV": 2.28, "change_in_a_larger_supercell_eV": -0.12}]}, "(−3/−4)": {"r²SCAN's_level_as_percent_of_HSE06's_gap": 91, "G₀W₀'s_level_above_its_valence_band_eV": 9.62, "as_percent_of_its_gap": 85, "steps": [{"from_charge": -4, "to_charge": -3, "G₀W₀'s_level_with_the_atoms_held_eV": 7.99, "r²SCAN's_relaxation_energy_eV": 1.63, "change_in_a_larger_supercell_eV": -0.01}]}}}}, "HSE06": {"method": {"name": "HSE06 supercell at one k-point, with the atoms relaxed from where r²SCAN left them after a search in PBEsol, and corrected for its size, with r²SCAN's changes of energy in a larger supercell of 224 atoms", "program": "Our DFT code, after the semilocal runs in VASP 6.6.1, with our own scripts for the search, the relaxations and the size correction", "known_error": "As it's run here, against 33 measured levels of 4d and 5d metals on a site (21 in Si or Ge), this method was 0.12 eV off on average, or 10% of the gap (32% at worst), and mostly too high, where guessing mid-gap is 26% off. Any that it didn't find in the gap (6) count as at its edge. That passed our mark. The tests of the method as it's run here weren't blind: the calculation, and our rules for which values count, were refined after results on those cases had been seen, though nothing was fitted to them."}, "values": {"host_band_gap_eV": 9.56, "stable_charges": [2, 1, 0, -1, -3, -4], "further_charges_may_be_stable": true, "transition_levels": [{"charges": "+2/+1", "above_valence_band_eV": 5.6, "below_conduction_band_eV": 3.96}, {"charges": "+1/0", "above_valence_band_eV": 6.76, "below_conduction_band_eV": 2.81}, {"charges": "0/-1", "above_valence_band_eV": 7.81, "below_conduction_band_eV": 1.75}, {"charges": "-1/-3", "above_valence_band_eV": 8.29, "below_conduction_band_eV": 1.27}, {"charges": "-3/-4", "above_valence_band_eV": 8.43, "below_conduction_band_eV": 1.13}], "capture_of_a_carrier": {"charge_before": 1, "captures": "hole", "zero_phonon_line_eV": 5.6, "relaxation_energy_eV": 1.14, "mean_phonon_energy_meV": 103, "huang_rhys_factor": 11.1, "classical_barrier_to_nonradiative_capture_eV": 4.36, "emission_peak_if_radiative_eV": 4.46, "emission_width_at_300_K_eV": 0.82}}}, "DD-RSH-CAM": {"method": {"name": "DD-RSH-CAM supercell at one k-point, with the atoms relaxed from where r²SCAN left them after a search in PBEsol, and corrected for its size, with r²SCAN's changes of energy in a larger supercell of 224 atoms", "program": "Our DFT code, after the semilocal runs in VASP 6.6.1, with our own scripts for the search, the relaxations and the size correction", "known_error": "As it's run here, against 31 measured levels of 4d and 5d metals on a site (21 in Si or Ge), this method was 0.17 eV off on average, or 13% of the gap (32% at worst), and mostly too high, where guessing mid-gap is 25% off. Any that it didn't find in the gap (6) count as at its edge. That passed our mark. It gave no value for 2 more. The tests of the method as it's run here weren't blind: the calculation, and our rules for which values count, were refined after results on those cases had been seen, though nothing was fitted to them."}, "values": {"host_band_gap_eV": 11.66, "stable_charges": [2, 1, 0, -1, -3, -4], "further_charges_may_be_stable": true, "transition_levels": [{"charges": "+2/+1", "above_valence_band_eV": 7.03, "below_conduction_band_eV": 4.63}, {"charges": "+1/0", "above_valence_band_eV": 8.23, "below_conduction_band_eV": 3.43}, {"charges": "0/-1", "above_valence_band_eV": 9.28, "below_conduction_band_eV": 2.38}, {"charges": "-1/-3", "above_valence_band_eV": 9.74, "below_conduction_band_eV": 1.93}, {"charges": "-3/-4", "above_valence_band_eV": 9.84, "below_conduction_band_eV": 1.83}], "capture_of_a_carrier": {"charge_before": 1, "captures": "hole", "zero_phonon_line_eV": 7.03, "relaxation_energy_eV": 1.24, "mean_phonon_energy_meV": 105, "huang_rhys_factor": 11.8, "classical_barrier_to_nonradiative_capture_eV": 6.76, "emission_peak_if_radiative_eV": 5.79, "emission_width_at_300_K_eV": 0.86}}}}, "agreement": "The functionals r²SCAN, HSE06 and DD-RSH-CAM agree that this defect can turn positive (a donor level) or negative (an acceptor level), and that it is stable at a charge of +2, +1, 0, −1, −3 and −4. A level counts here however deep it is, and needn't dope the crystal. Further charges may be stable in each. Of the levels that can be compared, (−3/−4) differs most: r²SCAN, HSE06 and DD-RSH-CAM put it 91%, 88% and 84% of the way up their gaps, and differ by 7% of the gap. These results aren't independent: the hybrids start from r²SCAN's structures and spins, or from each other's, and try no other charge, and r²SCAN takes HSE06's band edges.", "formation_energy_from_the_elements_in_mid_gap": {"about": "The guest comes from its element at 0 K, and any atom that it replaces returns to its own, so no compound limits their chemical potentials. The Fermi level is in the middle of HSE06's gap, and each method has its own lowest charge there. The elements have r²SCAN's structures and magnetic orders in each method, but for weak moments and moves worth under 0.05 eV, and any change that r²SCAN found in a larger supercell is added in each. Unless it's noted otherwise, the r²SCAN and rev-vdW-DF2 values are VASP's, shifted by our DFT code's difference from it on single points in r²SCAN. The HSE06 value comes from the same code and supercells as its levels, with no dispersion forces. The rev-vdW-DF2 value comes from single points in VASP on r²SCAN's structures and spins, at each charge within 0.5 eV of the lowest in r²SCAN. HSE06's and rev-vdW-DF2's formation energies haven't been checked against measurements. HSE06's value rests on elemental Hf, and a hybrid is poorly suited to a metal with partly filled d bands. The shift of VASP's values is 0.21 eV upwards.", "r²SCAN": {"program": "VASP, shifted towards our DFT code", "charge": 2, "energy_eV": 5.02}, "HSE06": {"program": "our DFT code", "charge": 2, "energy_eV": 5.19, "by_charge_with_fermi_level_at_valence_band_top_eV": {"+2": -4.37, "+1": 1.23, "0": 7.99, "−1": 15.8, "−3": 32.38, "−4": 40.82}}, "rev-vdW-DF2": {"program": "VASP, shifted towards our DFT code", "charge": 2, "energy_eV": 5.5}, "agreement": {"on_the_sign": "they agree", "spread_eV": 0.48, "spread_as_percent_of_the_mean_size": 9}}, "explaining_quantities": {"about": "These are for the first supercell, and the charges that came out stable, except those whose energy is only an estimate. Each functional relaxes from the last one's structure, and stops once it's predicted to gain under 8 meV more (16 in r²SCAN, after its first step), so distances may be a few hundredths of an Å off its own minimum, or still the last one's. One k-point can split bonds that should be equal, by as much as 6% for a soft centre in a narrow gap, and so a splitting of that size doesn't show a real distortion. A guest's move off its site may be false too. Orbitals are Kohn–Sham ones at the supercell's one k-point, which misses the band edges, and count from that functional's own valence-band top with no correction for the cell's charge, so they aren't transition levels. The nearest atoms needn't all be bonded.", "host_band_edges_on_r²SCAN's_structure_with_the_mean_potentials_aligned": {"r²SCAN": {"valence_band_top_eV": 0.0, "conduction_band_bottom_eV": 8.57}, "HSE06": {"valence_band_top_eV": -0.89, "conduction_band_bottom_eV": 8.67}}, "host_static_permittivity_in_r²SCAN_principal_values": [6.7, 6.7, 7.5], "r²SCAN": {"moments_and_shares": "within VASP's atomic spheres", "nearest_atoms_of_the_replaced_atom_Å": {"O": [1.64, 1.64, 1.64, 1.65]}, "by_charge": {"+2": {"nearest_atoms_Å": {"O": [1.9, 1.91, 1.92, 1.94]}, "guest_off_its_site_Å": 0.15, "largest_move_of_a_host_atom_Å": 0.31, "the_cell's_moment_μB": 0, "highest_filled_orbital": {"eV": -0.3, "percent_on_the_guest": 0}, "lowest_empty_orbital": {"eV": 5.89, "percent_on_the_guest": 80}}, "+1": {"nearest_atoms_Å": {"O": [1.94, 1.97, 1.99, 2.07, 2.36]}, "guest_off_its_site_Å": 0.24, "largest_move_of_a_host_atom_Å": 0.42, "the_cell's_moment_μB": 1, "moment_on_the_guest_μB": 0.68, "highest_filled_orbital": {"eV": 5.67, "percent_on_the_guest": 80}, "lowest_empty_orbital": {"eV": 6.42, "percent_on_the_guest": 81}}, "0": {"nearest_atoms_Å": {"O": [2.01, 2.01, 2.01, 2.16, 2.37]}, "guest_off_its_site_Å": 0.31, "largest_move_of_a_host_atom_Å": 0.44, "the_cell's_moment_μB": 2, "moment_on_the_guest_μB": 1.23, "highest_filled_orbital": {"eV": 6.18, "percent_on_the_guest": 78}, "lowest_empty_orbital": {"eV": 7.96, "percent_on_the_guest": 75}}, "-1": {"nearest_atoms_Å": {"O": [2.0, 2.01, 2.01, 2.23, 2.39], "Be": [2.3, 2.46]}, "guest_off_its_site_Å": 0.52, "largest_move_of_a_host_atom_Å": 0.72, "the_cell's_moment_μB": 1, "moment_on_the_guest_μB": 0.57, "highest_filled_orbital": {"eV": 5.74, "percent_on_the_guest": 70}, "lowest_empty_orbital": {"eV": 7.35, "percent_on_the_guest": 70}}, "-3": {"nearest_atoms_Å": {"O": [1.97, 2.01, 2.02, 2.22], "Be": [2.32, 2.41, 2.42]}, "guest_off_its_site_Å": 0.39, "largest_move_of_a_host_atom_Å": 0.81, "the_cell's_moment_μB": 1, "moment_on_the_guest_μB": 0.4, "highest_filled_orbital": {"eV": 5.58, "percent_on_the_guest": 49}, "lowest_empty_orbital": {"eV": 7.47, "percent_on_the_guest": 57}}, "-4": {"nearest_atoms_Å": {"O": [1.99, 1.99, 2.0, 2.25], "Be": [2.34, 2.35, 2.35]}, "guest_off_its_site_Å": 0.42, "largest_move_of_a_host_atom_Å": 0.82, "the_cell's_moment_μB": 0, "highest_filled_orbital": {"eV": 5.16, "percent_on_the_guest": 32}, "lowest_empty_orbital": {"eV": 8.22, "percent_on_the_guest": 65}}}}, "HSE06": {"moments_and_shares": "Hirshfeld's and Voronoi's, in our DFT code", "nearest_atoms_of_the_replaced_atom_Å": {"O": [1.64, 1.64, 1.64, 1.65]}, "by_charge": {"+2": {"nearest_atoms_Å": {"O": [1.91, 1.92, 1.92, 1.96, 2.38]}, "guest_off_its_site_Å": 0.15, "largest_move_of_a_host_atom_Å": 0.32, "the_cell's_moment_μB": 0, "highest_filled_orbital": {"eV": -0.32, "percent_on_the_guest": 0}, "lowest_empty_orbital": {"eV": 7.02, "percent_on_the_guest": 56}}, "+1": {"nearest_atoms_Å": {"O": [1.93, 1.98, 2.0, 2.09, 2.35]}, "guest_off_its_site_Å": 0.25, "largest_move_of_a_host_atom_Å": 0.42, "the_cell's_moment_μB": 1, "moment_on_the_guest_μB": 0.64, "highest_filled_orbital": {"eV": 5.8, "percent_on_the_guest": 57}, "lowest_empty_orbital": {"eV": 7.64, "percent_on_the_guest": 53}}, "0": {"nearest_atoms_Å": {"O": [2.02, 2.02, 2.02, 2.17, 2.36]}, "guest_off_its_site_Å": 0.32, "largest_move_of_a_host_atom_Å": 0.45, "the_cell's_moment_μB": 2, "moment_on_the_guest_μB": 1.19, "highest_filled_orbital": {"eV": 6.46, "percent_on_the_guest": 53}, "lowest_empty_orbital": {"eV": 9.07, "percent_on_the_guest": 42}}, "-1": {"nearest_atoms_Å": {"O": [2.01, 2.01, 2.03, 2.25, 2.36], "Be": [2.3, 2.46]}, "guest_off_its_site_Å": 0.54, "largest_move_of_a_host_atom_Å": 0.74, "the_cell's_moment_μB": 1, "moment_on_the_guest_μB": 0.57, "highest_filled_orbital": {"eV": 6.06, "percent_on_the_guest": 47}, "lowest_empty_orbital": {"eV": 8.43, "percent_on_the_guest": 42}}, "-3": {"nearest_atoms_Å": {"O": [1.97, 2.01, 2.02, 2.24], "Be": [2.33, 2.43, 2.43]}, "guest_off_its_site_Å": 0.4, "largest_move_of_a_host_atom_Å": 0.82, "the_cell's_moment_μB": 1, "moment_on_the_guest_μB": 0.42, "highest_filled_orbital": {"eV": 6.0, "percent_on_the_guest": 30}, "lowest_empty_orbital": {"eV": 8.49, "percent_on_the_guest": 32}}, "-4": {"nearest_atoms_Å": {"O": [2.0, 2.0, 2.0, 2.26], "Be": [2.36, 2.37, 2.37]}, "guest_off_its_site_Å": 0.41, "largest_move_of_a_host_atom_Å": 0.83, "the_cell's_moment_μB": 0, "highest_filled_orbital": {"eV": 5.49, "percent_on_the_guest": 19}, "lowest_empty_orbital": {"eV": 9.34, "percent_on_the_guest": 39}}}}, "DD-RSH-CAM": {"moments_and_shares": "Hirshfeld's and Voronoi's, in our DFT code", "nearest_atoms_of_the_replaced_atom_Å": {"O": [1.64, 1.64, 1.64, 1.65]}, "by_charge": {"+2": {"nearest_atoms_Å": {"O": [1.91, 1.92, 1.92, 1.97, 2.31]}, "guest_off_its_site_Å": 0.17, "largest_move_of_a_host_atom_Å": 0.32, "the_cell's_moment_μB": 0, "highest_filled_orbital": {"eV": -0.35, "percent_on_the_guest": 0}, "lowest_empty_orbital": {"eV": 9.36, "percent_on_the_guest": 55}}, "+1": {"nearest_atoms_Å": {"O": [1.93, 1.97, 2.0, 2.09, 2.34]}, "guest_off_its_site_Å": 0.25, "largest_move_of_a_host_atom_Å": 0.42, "the_cell's_moment_μB": 1, "moment_on_the_guest_μB": 0.66, "highest_filled_orbital": {"eV": 6.28, "percent_on_the_guest": 59}, "lowest_empty_orbital": {"eV": 9.99, "percent_on_the_guest": 52}}, "0": {"nearest_atoms_Å": {"O": [2.02, 2.02, 2.02, 2.18, 2.36]}, "guest_off_its_site_Å": 0.3, "largest_move_of_a_host_atom_Å": 0.45, "the_cell's_moment_μB": 2, "moment_on_the_guest_μB": 1.23, "highest_filled_orbital": {"eV": 7.08, "percent_on_the_guest": 55}, "lowest_empty_orbital": {"eV": 11.49, "percent_on_the_guest": 40}}, "-1": {"nearest_atoms_Å": {"O": [2.01, 2.01, 2.02, 2.26, 2.37], "Be": [2.31, 2.47]}, "guest_off_its_site_Å": 0.55, "largest_move_of_a_host_atom_Å": 0.75, "the_cell's_moment_μB": 1, "moment_on_the_guest_μB": 0.59, "highest_filled_orbital": {"eV": 6.63, "percent_on_the_guest": 49}, "lowest_empty_orbital": {"eV": 10.75, "percent_on_the_guest": 40}}, "-3": {"nearest_atoms_Å": {"O": [1.97, 2.0, 2.01, 2.24], "Be": [2.35, 2.45, 2.45]}, "guest_off_its_site_Å": 0.4, "largest_move_of_a_host_atom_Å": 0.82, "the_cell's_moment_μB": 1, "moment_on_the_guest_μB": 0.43, "highest_filled_orbital": {"eV": 6.57, "percent_on_the_guest": 31}, "lowest_empty_orbital": {"eV": 10.72, "percent_on_the_guest": 31}}, "-4": {"nearest_atoms_Å": {"O": [2.0, 2.0, 2.01, 2.24], "Be": [2.38, 2.39, 2.38]}, "guest_off_its_site_Å": 0.4, "largest_move_of_a_host_atom_Å": 0.83, "the_cell's_moment_μB": 0, "highest_filled_orbital": {"eV": 6.13, "percent_on_the_guest": 19}, "lowest_empty_orbital": {"eV": 11.61, "percent_on_the_guest": 38}}}}}, "structure": {"host": {"relaxed_in": "r²SCAN", "relaxed_by": "our DFT code", "cell": {"a": 2.691, "c": 4.371}, "sites": [["Be", "2b", "1/3", "2/3", 0], ["O", "2b", "1/3", "2/3", 0.3777]], "starting_structure": "a measured one from the Crystallography Open Database"}, "defect_in_r²SCAN": {"supercell_vectors_Å": [[6.727, 6.991, 0.0], [-2.691, 9.321, 0.0], [4.036, 2.33, 8.741]], "the_16_nearest_atoms_from_the_guest_by_charge_Å": {"+2": [["O", 0.01, 1.85, -0.47], ["O", -1.6, -0.93, -0.47], ["O", 1.61, -0.93, -0.47], ["O", 0.0, 0.0, 1.94], ["O", 0.0, 0.0, -2.39], ["Be", -1.46, -0.84, -2.15], ["Be", 0.01, 1.68, -2.15], ["Be", 1.47, -0.85, -2.16], ["Be", -2.83, 0.01, 0.16], ["Be", 1.43, 2.45, 0.16], ["Be", -1.41, 2.46, 0.16], ["Be", 1.42, -2.47, 0.16], ["Be", -1.43, -2.46, 0.16], ["Be", 2.85, -0.01, 0.16], ["Be", 0.0, 1.63, 2.41], ["Be", -1.41, -0.82, 2.41]], "+1": [["O", -1.66, -0.91, -0.4], ["O", 1.73, -0.87, -0.4], ["O", 0.07, 1.95, -0.4], ["O", 0.04, 0.04, 2.07], ["O", 0.04, 0.05, -2.36], ["Be", -1.43, -0.8, -2.06], ["Be", 1.52, -0.79, -2.04], ["Be", 0.05, 1.75, -2.02], ["Be", -1.41, -2.4, 0.25], ["Be", 1.47, -2.36, 0.24], ["Be", -2.8, 0.05, 0.24], ["Be", -1.32, 2.5, 0.24], ["Be", 1.45, 2.48, 0.24], ["Be", 2.88, 0.04, 0.25], ["Be", -1.34, -0.74, 2.48], ["Be", 1.42, -0.75, 2.47]], "0": [["O", 1.72, -0.99, -0.33], ["O", -1.72, -0.99, -0.32], ["O", 0.0, 1.99, -0.32], ["O", 0.0, 0.01, 2.16], ["O", 0.0, 0.0, -2.37], ["Be", 0.0, 1.68, -1.92], ["Be", -1.46, -0.84, -1.93], ["Be", 1.46, -0.84, -1.94], ["Be", 1.42, -2.41, 0.31], ["Be", -2.81, -0.02, 0.31], ["Be", 1.38, 2.44, 0.32], ["Be", 2.81, -0.04, 0.32], ["Be", -1.45, -2.41, 0.32], ["Be", -1.37, 2.46, 0.32], ["Be", 1.35, -0.78, 2.53], ["Be", -1.36, -0.77, 2.53]], "-1": [["O", -0.2, 1.99, -0.11], ["O", 1.7, -1.07, 0.09], ["O", -1.79, -0.9, -0.17], ["O", -0.1, 0.01, 2.23], ["Be", 1.48, -0.84, -1.54], ["O", -0.57, 0.19, -2.31], ["Be", -0.18, 1.69, -1.78], ["Be", -1.69, -0.78, -1.81], ["Be", 1.97, 1.19, -1.49], ["Be", 1.21, 2.45, 0.53], ["Be", 2.74, -0.03, 0.6], ["Be", 1.3, -2.47, 0.58], ["Be", -1.57, -2.35, 0.49], ["O", 2.5, 1.51, 0.05], ["Be", -1.54, 2.47, 0.51], ["Be", -2.92, 0.02, 0.49]], "-3": [["O", -1.7, -0.98, 0.2], ["O", 0.11, 2.0, 0.04], ["O", 1.79, -0.93, 0.03], ["O", 0.07, 0.04, 2.22], ["Be", -0.98, -0.58, -2.03], ["Be", 0.06, 1.39, -1.96], ["Be", 1.25, -0.67, -1.96], ["Be", -1.96, 1.19, -1.56], ["Be", 0.05, -2.32, -1.56], ["Be", -1.37, -2.4, 0.48], ["Be", -2.77, 0.02, 0.51], ["Be", -1.27, 2.49, 0.46], ["Be", 1.5, -2.37, 0.47], ["Be", 1.48, 2.48, 0.43], ["O", 0.2, 0.09, -2.91], ["Be", 2.89, 0.01, 0.43]], "-4": [["O", -1.72, -0.98, 0.21], ["O", 1.71, -1.0, 0.2], ["O", 0.0, 1.99, 0.21], ["O", 0.01, 0.01, 2.25], ["Be", -1.07, -0.63, -1.98], ["Be", 1.11, -0.63, -1.97], ["Be", 0.01, 1.27, -1.98], ["Be", -2.0, 1.17, -1.53], ["Be", 0.01, -2.33, -1.53], ["Be", 2.03, 1.17, -1.52], ["Be", -1.43, -2.41, 0.51], ["Be", -2.81, -0.01, 0.53], ["Be", 1.39, 2.46, 0.51], ["Be", 1.43, -2.43, 0.53], ["Be", 2.83, -0.05, 0.51], ["Be", -1.37, 2.47, 0.53]]}}}, "notes": {"on all the methods": ["Charges from +2 to −4 were calculated, in a supercell of 104 atoms whose images lie 9.7 Å apart. There, at one mean-value k-point, away from Γ, VASP relaxed 102 defect structures with PBEsol, and then, with r²SCAN, the best at each charge that the defect held. A relaxation stops, often at its first step in the second functional, once it is predicted to gain under 4 meV more in the first or 8 meV in the second (16 after its first step), and that gain is counted. One that runs out of steps may have up to 50 meV left. The size correction (after Kumagai and Oba) uses a static permittivity of 6.7 to 7.5 by axis. Of the structures in PBEsol, 68 began from random distortions, at charges of +2, +1, 0, −1, −2, −3 and −4. Where PBEsol left other forms near the best there, the lowest few were relaxed in r²SCAN too. Last, one in PBEsol began from the best structure of a nearby charge. That stage, with its finds carried to nearby charges, lowered the first supercell's own state by 0.13 eV at −2.", "Only the nearest neighbours are listed, so longer bonds may be left out.", "Every value leaves out spin–orbit coupling, which in r²SCAN hardly changes the host's gap. It is strong in the 5d shell of Hf, so any level or spin that involves that shell is less sure.", "The host was relaxed with its symmetry kept. On a coarser k-mesh that both codes took, VASP's gap with the supercell's PAW files differs from our DFT code's in HSE06 by +0.000 eV (+0.0%), and in DD-RSH-CAM by −0.006 eV (−0.1%).", "DD-RSH-CAM's share of exact exchange comes from the electronic permittivity in r²SCAN, and wasn't made self-consistent. Fitted to the screening in the random-phase approximation on r²SCAN's bands, its inverse range is 1.55 Å⁻¹.", "The search can still miss a lower structure. In 91 settled defects of a random sample, twelve further random starting structures at each charge that they held lowered the least energy at some Fermi level by over 0.1 eV in 11, in r²SCAN's first supercell. The median of those falls was 0.4 eV (17% of the gap), and the largest 1.9 eV. Counting unstable charges too, 27 of 424 states fell by over 0.1 eV. This record's values include no such further random structures.", "At a charge of −2, the stage with random starts replaced the search's earlier state, for a gain of under 0.5 eV. That earlier state didn't go on to any larger supercell or hybrid, where it could be the lower. ", "To scale any error here, 0.1 eV is 1% of this crystal's gap in HSE06. The tests and other runs of ours that the methods' notes cite mostly used earlier builds of the programs."], "on r²SCAN": ["Aligned by the mean electrostatic potential, HSE06's valence-band top lies 0.89 eV below r²SCAN's, and its conduction-band bottom 0.10 eV above r²SCAN's, whose gap is 8.57 eV with the supercell's settings. Unless it is said below, a deep level stays put while those edges move, so its depth changes by that edge's shift.", "With r²SCAN, VASP also relaxed the states that are stable or nearly so in a larger supercell, of 224 atoms whose images lie 12.5 Å apart, and corrected them likewise. That changed their energies by −0.14 eV at +2, −0.11 eV at +1, −0.13 eV at 0, −0.17 eV at −1, −0.15 eV at −2, −0.28 eV at −3 and −0.28 eV at −4. The results include those changes, while the structures and the relaxation that follows a capture are the first cell's. Any other charge takes the change of the nearest one that was repeated. Counting from the valence-band top, the first cell alone gave (+2/+1) at 5.81 eV; (+1/0) at 6.94 eV; (0/−1) at 7.99 eV; (−1/−2) at 8.49 eV; (−2/−3) at 8.53 eV; (−3/−4) at 8.74 eV. A still larger cell might move the formation energy by up to as much again, either way.", "The level (−1/−3) takes more than one electron at once, but there the charge −2 lies 0.05 eV higher, so near that a negative U isn't shown.", "At a charge of +2, it has 4 O at 1.90 to 1.94 Å, where Be had 4 O at 1.64 Å. At a charge of +1, with one unpaired electron and 87% of the atoms' spin on one Hf, it has 5 O at 1.94 to 2.36 Å, where Be had 4 O at 1.64 Å. At a charge of 0, with two unpaired electrons and 84% of the atoms' spin on one Hf, it has 5 O at 2.01 to 2.37 Å, where Be had 4 O at 1.64 Å, and lies 0.3 Å off the site. At a charge of −1, with one unpaired electron and 73% of the atoms' spin on one Hf, it has 5 O at 2.00 to 2.39 Å and 1 Be at 2.30 Å, where Be had 4 O at 1.64 Å, and lies 0.5 Å off the site, and one Be atom has moved 0.7 Å towards the defect's site. At a charge of −3, with one unpaired electron and 53% of the atoms' spin on one Hf, it has 4 O at 1.97 to 2.22 Å and 1 Be at 2.32 Å, where Be had 4 O at 1.64 Å, and lies 0.4 Å off the site, and 2 Be atoms have moved 0.8 Å towards the defect's site.", "At a charge of −2 it or the atoms near it can rearrange, but the best such structure that was found misses being stable by 0.05 eV where it comes nearest: it has 4 O at 1.96 to 2.30 Å and 1 Be at 2.25 Å, where Be had 4 O at 1.64 Å, and lies 0.5 Å off the site, and one O atom has moved 1.0 Å off its site.", "At a charge of +1 the defect can capture a hole from the valence-band top, which frees 5.84 eV. The atoms then move, by 1.6 amu^½ Å in mass-weighted distance, and give 1.13 eV to phonons, so the emission peaks at 4.72 eV. Of that relaxation, 0.43 eV is the correction for the cell's size, mostly for the ions' polarisation beyond it. The motion and its forces are only those within the cell. By the forces that set off that motion, the phonons' mean energy is 104 meV, and so the Huang–Rhys factor is 11. That makes the band 0.81 eV wide at half its height in the cold, and 0.82 eV at 300 K. The two states' parabolas cross 4.9 eV up, which is the classical barrier to capture without light. Any error in HSE06's gap passes into these energies. Stiff modes rule the phonons' mean energy, so the Huang–Rhys factor is a lower bound. This isn't the light of a transition within Hf's own d or f shells, which wasn't calculated. The hole is taken from its band's edge, though by this method it first traps itself in this crystal, by 0.62 eV, which would lower the zero-phonon line by as much. In our tests of an earlier version of this method in GaN, emission peaks were 0.15 to 0.9 eV too low, or 4 to 26% of its gap.", "Where Hf has a partly filled d or f shell, its levels are less sure, since r²SCAN misplaces such a shell. The search stops at a charge of −4, though the defect may have room for more electrons. So a level may be missing, and the formation energy too high where the Fermi level is high.", "O₂ is taken as no richer than at 1000 K and 1 bar, and all else is at 0 K. With the Fermi level less than 2.38 eV above the valence-band top its energy is below zero, so it would form until it had pushed the Fermi level back.", "The supercell's shape and volume were held, and the strain around this Hf reaches its images, so the formation energies may be too high or too low.", "The size correction reaches 3.2 eV in the first supercell, so the energy at a charge of +2, −3 and −4 is less sure. Its structure at a charge of −4 isn't described here, and may differ by bonds that are broken or made. HSE06 often makes so wide a gap too narrow, by a few tenths of an eV or, in the widest, by over 2 eV, so levels may lie further from one edge or both than is given, and one just inside the true gap may be missed. The edges' error also passes into the formation energies of charged states, and of those with a shallow or localised carrier.", "The chemical potentials rest on energies at 0 K in r²SCAN, by our DFT code, of the elements, the host and any competing phases, each relaxed within its symmetry and searched for lower magnetic states in small cells. Those phases were picked from lists of known and predicted crystals by earlier calculations and learned potentials' estimates, so one may have been missed. Unmeasured cells that seem to be only the host with a little of the guest weren't counted.", "The potentials depend on a compound of which our lists have no measured structure. If it isn't really so stable, the defect would usually cost less."], "on HSE06": ["Our DFT code then relaxed the perfect cell and eight of the defect's structures in HSE06, on the same lattice. The perfect cell's atoms hardly moved. The valence-band top and the gap of 9.56 eV are HSE06's by our DFT code for the crystal's own cell, whose atoms were relaxed likewise, but on a k-mesh and with its symmetry kept. That hardly changed the gap.", "At each structure's end our DFT code searched for a lower electronic state, with the net spin free. The atoms were held in that search, so it can miss a state that is lower only once they have moved. For the states that count it found none more than 0.03 eV lower.", "With r²SCAN, VASP also relaxed the states that are stable or nearly so in a larger supercell, of 224 atoms whose images lie 12.5 Å apart, and corrected them likewise. That changed their energies by −0.14 eV at +2, −0.11 eV at +1, −0.13 eV at 0, −0.17 eV at −1, −0.15 eV at −2, −0.28 eV at −3 and −0.28 eV at −4. HSE06 wasn't run in that cell, and its energies at those charges are given the same changes. Any other charge takes the change of the nearest one that was repeated.", "As the Fermi level rises through the gap, the defect's charge goes from +2 to +1, then 0, then −1, then −3, then −4. (+2/+1) lies 5.60 eV above the valence-band top and 3.96 eV below the conduction-band bottom. (+1/0) lies 6.76 eV above the valence-band top and 2.81 eV below the conduction-band bottom. (0/−1) lies 7.81 eV above the valence-band top and 1.75 eV below the conduction-band bottom. (−1/−3) lies 8.29 eV above the valence-band top and 1.27 eV below the conduction-band bottom. It takes more than one electron at once, but there the charge −2 lies 0.01 eV higher, so near that a negative U isn't shown. (−3/−4) lies 8.43 eV above the valence-band top and 1.13 eV below the conduction-band bottom.", "Counting from the valence-band top, the study from r²SCAN's energies, in the same gap, has (+2/+1) at 5.84 eV; (+1/0) at 6.93 eV; (0/−1) at 7.95 eV; (−1/−3) at 8.46 eV; (−3/−4) at 8.73 eV.", "At a charge of +2, it has 4 O at 1.91 to 1.96 Å, where Be had 4 O at 1.64 Å. At a charge of +1, with one unpaired electron and 65% of the atoms' spin on one Hf, it has 5 O at 1.93 to 2.35 Å, where Be had 4 O at 1.64 Å. At a charge of 0, with two unpaired electrons and 60% of the atoms' spin on one Hf, it has 5 O at 2.02 to 2.36 Å, where Be had 4 O at 1.64 Å, and lies 0.3 Å off the site. At a charge of −1, with one unpaired electron and 56% of the atoms' spin on one Hf, it has 5 O at 2.01 to 2.36 Å and 1 Be at 2.30 Å, where Be had 4 O at 1.64 Å, and lies 0.5 Å off the site, and one Be atom has moved 0.7 Å towards the defect's site. At a charge of −3, with one unpaired electron and 42% of the atoms' spin on one Hf, it has 4 O at 1.97 to 2.24 Å and 1 Be at 2.33 Å, where Be had 4 O at 1.64 Å, and lies 0.4 Å off the site, and 2 Be atoms have moved 0.8 Å towards the defect's site.", "At a charge of −2 it can rearrange, but the best such structure that was found misses being stable by 0.01 eV where it comes nearest: it has 4 O at 1.95 to 2.29 Å and 1 Be at 2.27 Å, where Be had 4 O at 1.64 Å, and lies 0.5 Å off the site, and one O atom has moved 1.0 Å off its site.", "The defect's own relaxation in HSE06 gained 0.01 eV at +2, 0.01 eV at +1, 0.01 eV at 0, 0.02 eV at −1, 0.02 eV at −2, 0.02 eV at −3 and 0.02 eV at −4.", "At a charge of +1 the defect can capture a hole from the valence-band top, which frees 5.60 eV. The atoms then move, by 1.6 amu^½ Å in mass-weighted distance, and give 1.14 eV to phonons, so the emission peaks at 4.46 eV. Of that relaxation, 0.43 eV is the correction for the cell's size, mostly for the ions' polarisation beyond it. The motion and its forces are only those within the cell. By the forces that set off that motion, the phonons' mean energy is 103 meV, and so the Huang–Rhys factor is 11. That makes the band 0.81 eV wide at half its height in the cold, and 0.82 eV at 300 K. The two states' parabolas cross 4.4 eV up, which is the classical barrier to capture without light. Any error in HSE06's gap passes into these energies. Stiff modes rule the phonons' mean energy, so the Huang–Rhys factor is a lower bound. This isn't the light of a transition within Hf's own d or f shells, which wasn't calculated. This hybrid's light, as it's calculated here, wasn't checked against measurement.", "Where Hf has a partly filled d or f shell, its levels are less sure, since its starting structures and spins come from semilocal functionals, and a hybrid too can misplace such a shell. The search stops at a charge of −4, though the defect may have room for more electrons. So a level may be missing where the Fermi level is high.", "HSE06 often makes so wide a gap too narrow, by a few tenths of an eV or, in the widest, by over 2 eV, so levels may lie further from one edge or both than is given, and one just inside the true gap may be missed."], "on DD-RSH-CAM": ["Our DFT code then relaxed the perfect cell and eight of the defect's structures in DD-RSH-CAM, on the same lattice. The perfect cell's atoms hardly moved. The valence-band top and the gap of 11.66 eV are DD-RSH-CAM's by our DFT code for the crystal's own cell, whose atoms were relaxed likewise, but on a k-mesh and with its symmetry kept. That narrowed the gap by 0.01 eV. DD-RSH-CAM's share of exact exchange falls from 100% at short range to 34% at long range, which is the inverse of the crystal's electronic permittivity, and is half way between at 0.3 Å.", "At each structure's end our DFT code searched for a lower electronic state, with the net spin free. The atoms were held in that search, so it can miss a state that is lower only once they have moved. For the states that count it found none more than 0.03 eV lower.", "With r²SCAN, VASP also relaxed the states that are stable or nearly so in a larger supercell, of 224 atoms whose images lie 12.5 Å apart, and corrected them likewise. That changed their energies by −0.14 eV at +2, −0.11 eV at +1, −0.13 eV at 0, −0.17 eV at −1, −0.15 eV at −2, −0.28 eV at −3 and −0.28 eV at −4. DD-RSH-CAM wasn't run in that cell, and its energies at those charges are given the same changes. Any other charge takes the change of the nearest one that was repeated.", "As the Fermi level rises through the gap, the defect's charge goes from +2 to +1, then 0, then −1, then −3, then −4. (+2/+1) lies 7.03 eV above the valence-band top and 4.63 eV below the conduction-band bottom. (+1/0) lies 8.23 eV above the valence-band top and 3.43 eV below the conduction-band bottom. (0/−1) lies 9.28 eV above the valence-band top and 2.38 eV below the conduction-band bottom. (−1/−3) lies 9.74 eV above the valence-band top and 1.93 eV below the conduction-band bottom. It takes more than one electron at once, but there the charge −2 lies 0.07 eV higher, so near that a negative U isn't shown. (−3/−4) lies 9.84 eV above the valence-band top and 1.83 eV below the conduction-band bottom.", "Counting from the valence-band top, the study from r²SCAN's energies, in HSE06's gap of 9.6 eV, has (+2/+1) at 5.84 eV; (+1/0) at 6.93 eV; (0/−1) at 7.95 eV; (−1/−3) at 8.46 eV; (−3/−4) at 8.73 eV. That puts (+2/+1) 3.72 eV, (+1/0) 2.64 eV, (0/−1) 1.62 eV, (−1/−3) 1.11 eV and (−3/−4) 0.83 eV below HSE06's conduction-band bottom.", "At a charge of +2, it has 5 O at 1.91 to 2.31 Å, where Be had 4 O at 1.64 Å. At a charge of +1, with one unpaired electron and 66% of the atoms' spin on one Hf, it has 5 O at 1.93 to 2.34 Å, where Be had 4 O at 1.64 Å, and lies 0.3 Å off the site. At a charge of 0, with two unpaired electrons and 61% of the atoms' spin on one Hf, it has 5 O at 2.02 to 2.36 Å, where Be had 4 O at 1.64 Å, and lies 0.3 Å off the site. At a charge of −1, with one unpaired electron and 58% of the atoms' spin on one Hf, it has 5 O at 2.01 to 2.37 Å and 1 Be at 2.31 Å, where Be had 4 O at 1.64 Å, and lies 0.6 Å off the site, and one Be atom has moved 0.7 Å towards the defect's site. At a charge of −3, with one unpaired electron and 43% of the atoms' spin on one Hf, it has 4 O at 1.97 to 2.24 Å and 1 Be at 2.35 Å, where Be had 4 O at 1.64 Å, and lies 0.4 Å off the site, and 2 Be atoms have moved 0.8 Å towards the defect's site.", "At a charge of −2 it can rearrange, but the best such structure that was found misses being stable by 0.07 eV where it comes nearest: it has 4 O at 1.95 to 2.29 Å and 1 Be at 2.28 Å, where Be had 4 O at 1.64 Å, and lies 0.5 Å off the site, and one O atom has moved 1.0 Å off its site.", "The defect's own relaxation in DD-RSH-CAM gained 0.02 eV at +2, 0.02 eV at +1, 0.02 eV at 0, 0.04 eV at −1, 0.04 eV at −2, 0.06 eV at −3 and 0.07 eV at −4.", "At a charge of +1 the defect can capture a hole from the valence-band top, which frees 7.03 eV. The atoms then move, by 1.6 amu^½ Å in mass-weighted distance, and give 1.24 eV to phonons, so the emission peaks at 5.79 eV. Of that relaxation, 0.45 eV is the correction for the cell's size, mostly for the ions' polarisation beyond it. The motion and its forces are only those within the cell. By the forces that set off that motion, the phonons' mean energy is 105 meV, and so the Huang–Rhys factor is 12. That makes the band 0.85 eV wide at half its height in the cold, and 0.86 eV at 300 K. The two states' parabolas cross 6.8 eV up, which is the classical barrier to capture without light. Any error in DD-RSH-CAM's gap passes into these energies. Stiff modes rule the phonons' mean energy, so the Huang–Rhys factor is a lower bound. This isn't the light of a transition within Hf's own d or f shells, which wasn't calculated. This hybrid's light, as it's calculated here, wasn't checked against measurement.", "Where Hf has a partly filled d or f shell, its levels are less sure, since its starting structures and spins come from semilocal functionals, and a hybrid too can misplace such a shell. The search stops at a charge of −4, though the defect may have room for more electrons. So a level may be missing where the Fermi level is high.", "In our tests on oxides of Zn, Cd or main-group metals, DD-RSH-CAM's gap was usually wider than the measured one, in nine of them by 0.7 eV on average. So this gap may be too wide, and levels may lie nearer one edge or both than is given."]}, "run_times": ["HSE06 single point, with a search for lower states, in our DFT code, 2 runs (104 atoms): 123 to 150 s each on 8 vCPUs (AMD EPYC, Intel Xeon).", "HSE06 relaxation, with a search for lower states, in our DFT code, 9 runs (104 atoms): 61 to 2,150 s each on 8 vCPUs (AMD EPYC, Intel Xeon).", "HSE06 band edges of the host in our DFT code, 2 runs (4 atoms): 5 to 6 s each on 16 vCPUs (AMD EPYC).", "HSE06 relaxation of the host's own cell in our DFT code (4 atoms): 7 s on 8 vCPUs (AMD EPYC).", "DD-RSH-CAM single point, with a search for lower states, in our DFT code, 2 runs (104 atoms): 140 to 230 s each on 8 vCPUs (AMD EPYC).", "DD-RSH-CAM relaxation, with a search for lower states, in our DFT code, 9 runs (104 atoms): 119 to 4,102 s each on 8 vCPUs (AMD EPYC, Intel Xeon).", "DD-RSH-CAM band edges of the host in our DFT code (4 atoms): 6 s on 16 vCPUs (AMD EPYC).", "DD-RSH-CAM relaxation of the host's own cell in our DFT code (4 atoms): 14 s on 8 vCPUs (AMD EPYC).", "DD-RSH-CAM band edges of the host in our DFT code (4 atoms): 28 s on 8 vCPUs (Intel Xeon).", "HSE06 single point of a reference in our DFT code, 2 runs (2 atoms): 10 to 61 s each on 8 vCPUs (AMD EPYC).", "r²SCAN single point, with a search for lower states, in our DFT code, 7 runs (104 atoms): 68 to 249 s each on 8 vCPUs (Intel Xeon).", "r²SCAN single point of a reference in our DFT code, 2 runs (2 atoms): 3 to 7 s each on 8 vCPUs (AMD EPYC).", "G₀W₀ of the host in our DFT code (4 atoms): 12 s on 16 vCPUs (Intel Xeon).", "G₀W₀ of a doped supercell in our DFT code, 3 runs (104 atoms): 30 to 103 s each on 16 vCPUs (AMD EPYC, Intel Xeon)."]}